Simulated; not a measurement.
{"material": "Pm-3m LaB₆(111) on Cmcm YGe₃(001)", "family": "joints between two conductors", "design": {"substrate": "YGe3", "film": "LaB6", "fit": 1}, "method": "One abrupt interface between two stoichiometric slabs in vacuum, at 0 K, with the film strained to the substrate. Indices are on the axes of each space group's standard setting. Each crystal was relaxed beforehand in r²SCAN+rVV10 in VASP. The learned potential PET-MAD ranked its faces and endings, and with D3 chose the arrangement, and but for magnetic metals and some other magnets set the film's thinning and inner displacements and each slab's far face, which DFT holds as they are. r²SCAN+rVV10 in our DFT code (PAW, 480 eV, dipole correction) relaxed up to 6 Å on each side of the interface, and the same atoms of each slab alone, for up to three pairs of endings. The values are those of the pair with the highest work of separation less the cost of its two cuts, which is the potential's less what the bare slabs gain in DFT.", "check_against_measurements": {"summary": "The works were compared with published values for 30 pairs. The 6 pairs of solid elements, whose values rest on estimated surface energies, were 0.27 J/m² off (root mean square), but the 24 of a metal on a carbide, nitride or boride, mostly measured as liquid drops and then raised by 28% (the median by which the solid metals' calculated surface energies exceed their liquids' measured surface tensions), were 1.3 J/m² too high on average, and their differences hardly beat predicting none (1.15 against 1.26 J/m²). The work functions of 41 faces, nearly all of elements, were 0.31 eV off, and 0.11 eV too low on average. Works between other compounds, and the distance, are unchecked. About a fifth of the library was added after this comparison: most of its magnets, ordered alloys and semimetals, every crystal of over 24 atoms, and those with Pr, Nd or a noble gas.", "properties": {"work of separation": {"bar": "missed, with an error in a change of 1.18 J/m², against a bar of 0.45 and 1.44 for predicting no change", "least_change_taken_as_resolved": "1.45 J/m²"}, "contact potential": {"bar": "missed, with an error in a change of 0.41 eV, against a bar of 0.30 and 0.82 for predicting no change", "least_change_taken_as_resolved": "0.45 eV"}}}, "warnings": ["Nothing tests how far the two crystals would react in time, or whether this interface could be grown. Other faces, endings or oxygen contents can give very different values."], "substrate": {"formula": "YGe3", "space_group": "Cmcm", "lattice_lengths_A": [3.998, 21.045, 3.886], "face": "(001)", "cells_in_the_ending": 1, "outer_planes_before_relaxing": "YGe₃, YGe₃ at 1.9 Å", "on_the_relaxed_bare_face": "each element's outermost atom lies at a depth of 0.0 Å for Ge and 0.1 Å for Y", "bare_work_function_eV": 4.13}, "film": {"formula": "LaB6", "space_group": "Pm-3m", "lattice_lengths_A": [4.148, 4.148, 4.148], "face": "(111)", "cells_in_the_ending": 1, "outer_planes_before_relaxing": "B₃, La at 0.5 Å, B₃ at 1.0 Å, B₃ at 2.4 Å", "on_the_relaxed_bare_face": "each element's outermost atom lies at a depth of 0.0 Å for B and 0.4 Å for La", "note": "The lattice lengths are the unstrained crystal's, and the bare levels the strained film's.", "bare_work_function_eV": 3.76}, "fit": "4 cells of LaB₆(111) on 3 of YGe₃(001), with [1-10] along [100], in 126.2 Å² and 212 atoms; the film is strained by +3.6% and +2.2% in the plane and −1.8% along its normal", "values": {"work_of_separation_J_per_m2": 1.39, "shortest_distance_across_A": 2.11, "contact_potential_eV": -0.37}, "standard_errors": {}, "definitions": {"work_of_separation_J_per_m2": "The energy to part the interface into two relaxed slabs, with the film still strained.", "shortest_distance_across_A": "The shortest distance between an atom of the substrate and one of the film.", "contact_potential_eV": "The film's work function less the substrate's, on the bare faces that join."}, "search": ["the learned potential PET-MAD, with D3's dispersion, relaxed 32 placings, and has a work of separation of 1.49 J/m² for this one", "YGe₃ ends, before relaxing and in one cell of its face, in YGe₃, YGe₃ at 1.9 Å", "LaB₆ ends, before relaxing and in one cell of its face, in B₃, La at 0.5 Å, B₃ at 1.0 Å, B₃ at 2.4 Å"], "other_endings": [], "bonding": "shortest distance across 2.11 Å (B–Ge, the film's atom first); contacts within 1.17 times their covalent radii and 0.7 Å of both atoms' shortest: B–Ge 7.9 per nm² at 2.11–2.32 Å, B–Y 7.9 per nm² at 2.67–3.19 Å, La–Ge 0.8 per nm² at 3.00 Å, La–Y 0.8 per nm² at 3.35 Å", "structure": {"cell_A": [[-11.995, 0.0, 0.0], [-5.997, -10.523, 0.0], [0.0, 0.0, 35.84]], "symbols": "Y Ge Ge Ge Y Ge Ge Ge Y Ge Ge Ge Y Ge Ge Ge Y Ge Ge Ge Y Ge Ge Ge Y Ge Ge Ge Y Ge Ge Ge Y Ge Ge Ge Y Ge Ge Ge Y Ge Ge Ge Y Ge Ge Ge Y Ge Ge Ge Y Ge Ge Ge Y Ge Ge Ge Y Ge Ge Ge Y Ge Ge Ge Y Ge Ge Ge B B B La B B B B B B La B B B B B B La B B B B B B La B B B B B B La B B B B B B La B B B B B B La B B B B B B La B B B B B B La B B B B B B La B B B B B B La B B B B B B La B B B B B B La B B B B B B La B B B B B B La B B B B B B La B B B B B B La B B B B B B La B B B B B B La B B B B B B La B B B", "substrate_atoms": 72, "positions_from_the_learned_potential_A": [[-11.99, -1.66, 7.09], [-12.0, -9.98, 6.91], [-9.99, -3.86, 7.19], [-9.99, -6.26, 7.34], [-10.0, -8.76, 8.92], [-9.99, -0.71, 9.04], [-12.0, -6.53, 9.07], [-11.99, -4.05, 8.92], [-11.99, -1.76, 10.99], [-12.0, -9.73, 11.0], [-10.0, -4.0, 11.14], [-9.99, -6.47, 11.05], [-9.99, -8.77, 12.94], [-10.02, -0.85, 12.94], [-12.02, -6.57, 12.96], [-11.98, -4.1, 12.89], [-12.01, -1.9, 14.92], [-12.02, -9.48, 14.99], [-9.9, -3.98, 14.9], [-9.99, -6.47, 14.96], [-9.75, -8.83, 17.07], [-10.37, -0.66, 16.97], [-12.04, -6.87, 16.4], [-11.4, -4.51, 16.99], [-7.99, -1.66, 7.09], [-8.0, -9.98, 6.91], [-5.99, -3.86, 7.19], [-5.99, -6.26, 7.34], [-6.0, -8.76, 8.92], [-5.99, -0.71, 9.04], [-8.0, -6.53, 9.07], [-7.99, -4.05, 8.92], [-7.99, -1.76, 10.99], [-8.0, -9.73, 11.0], [-6.0, -4.0, 11.14], [-5.99, -6.47, 11.05], [-6.01, -8.78, 12.88], [-6.0, -0.73, 13.03], [-7.96, -6.51, 12.91], [-8.04, -4.02, 12.92], [-8.04, -1.65, 14.99], [-7.98, -9.82, 14.84], [-6.01, -3.89, 15.06], [-5.99, -6.33, 14.7], [-6.06, -8.65, 16.47], [-6.06, -0.54, 16.98], [-8.02, -6.45, 16.91], [-7.98, -3.97, 16.71], [-3.99, -1.66, 7.09], [-15.99, -9.98, 6.91], [-13.99, -3.86, 7.19], [-13.99, -6.26, 7.34], [-14.0, -8.76, 8.92], [-2.0, -0.71, 9.04], [-4.0, -6.53, 9.07], [-3.99, -4.05, 8.92], [-4.0, -1.76, 10.99], [-15.99, -9.73, 11.0], [-13.99, -4.0, 11.14], [-13.99, -6.47, 11.05], [-14.03, -8.77, 12.94], [-2.0, -0.87, 12.93], [-4.06, -6.5, 12.93], [-3.86, -4.01, 12.95], [-3.99, -1.68, 15.0], [-16.06, -9.79, 14.85], [-14.06, -4.03, 14.93], [-14.01, -6.5, 14.91], [-14.33, -8.78, 17.03], [-1.78, -0.7, 16.97], [-4.12, -6.44, 16.9], [-3.98, -3.99, 16.73], [-9.95, -2.3, 28.93], [-2.32, -2.3, 28.93], [-12.13, -6.15, 28.93], [-3.15, -5.37, 28.54], [-11.26, -3.08, 28.26], [-13.01, -3.08, 28.26], [-12.13, -4.61, 28.26], [-13.01, -4.11, 26.79], [-11.26, -4.11, 26.78], [-12.14, -2.58, 26.78], [-12.13, -7.13, 26.21], [-14.24, -4.84, 25.84], [-4.03, -4.84, 25.84], [-15.14, -6.4, 25.84], [-4.04, -5.86, 24.39], [-14.26, -5.9, 24.39], [-3.12, -4.33, 24.39], [-12.14, -3.61, 23.94], [-5.25, -6.61, 23.46], [-13.03, -6.6, 23.46], [-3.12, -2.9, 23.44], [-10.02, -2.36, 22.0], [-2.25, -2.35, 22.0], [-12.14, -6.04, 22.05], [-3.16, -5.42, 21.56], [-11.25, -3.04, 21.04], [-13.02, -3.03, 21.04], [-12.14, -4.57, 21.1], [-13.03, -4.09, 19.61], [-11.25, -4.1, 19.64], [-12.14, -2.54, 19.56], [-12.13, -6.91, 19.38], [-14.28, -4.93, 18.93], [-3.97, -4.9, 18.73], [-14.98, -6.41, 18.77], [-3.95, -2.3, 28.93], [-8.32, -2.3, 28.93], [-6.14, -6.15, 28.93], [-9.14, -5.37, 28.54], [-5.26, -3.08, 28.26], [-7.01, -3.08, 28.26], [-6.14, -4.61, 28.26], [-7.02, -4.11, 26.79], [-5.26, -4.11, 26.78], [-6.14, -2.58, 26.78], [-6.14, -7.13, 26.21], [-8.24, -4.84, 25.84], [-10.03, -4.84, 25.84], [-9.14, -6.4, 25.84], [-10.03, -5.86, 24.39], [-8.26, -5.9, 24.39], [-9.12, -4.33, 24.39], [-6.14, -3.61, 23.94], [-11.25, -6.59, 23.46], [-7.03, -6.63, 23.46], [-9.14, -2.9, 23.44], [-4.03, -2.41, 22.03], [-8.24, -2.4, 22.03], [-6.15, -6.12, 22.05], [-9.16, -5.37, 21.46], [-5.25, -3.2, 21.12], [-7.03, -3.19, 21.12], [-6.15, -4.72, 21.12], [-7.03, -4.22, 19.66], [-5.27, -4.23, 19.65], [-6.13, -2.7, 19.68], [-6.12, -7.08, 19.4], [-8.3, -4.88, 18.66], [-10.07, -4.9, 18.71], [-9.24, -6.4, 18.72], [-12.95, -7.56, 28.93], [-5.32, -7.56, 28.93], [-9.14, -0.88, 28.93], [-0.15, -0.11, 28.54], [-14.26, -8.35, 28.26], [-16.01, -8.35, 28.26], [-15.13, -9.87, 28.26], [-16.01, -9.38, 26.79], [-14.25, -9.37, 26.78], [-15.14, -7.84, 26.78], [-9.13, -1.87, 26.21], [-17.24, -10.1, 25.84], [-7.03, -10.1, 25.84], [-12.14, -1.14, 25.84], [-1.04, -0.6, 24.39], [-11.26, -0.64, 24.39], [-6.12, -9.59, 24.39], [-15.13, -8.87, 23.94], [-2.26, -1.33, 23.43], [-10.03, -1.35, 23.43], [-6.13, -8.17, 23.46], [-13.02, -7.64, 22.05], [-5.23, -7.66, 22.05], [-9.13, -0.83, 22.01], [-0.13, -0.15, 21.38], [-14.23, -8.39, 21.11], [-16.0, -8.37, 21.08], [-15.13, -9.92, 21.08], [-16.03, -9.37, 19.63], [-14.24, -9.43, 19.65], [-15.06, -7.85, 19.66], [-8.93, -2.02, 19.19], [-17.24, -10.04, 18.62], [-7.0, -10.02, 18.6], [-12.12, -1.08, 18.61], [-6.95, -7.56, 28.93], [-11.32, -7.56, 28.93], [-3.14, -0.88, 28.93], [-6.15, -0.11, 28.54], [-8.26, -8.35, 28.26], [-10.01, -8.35, 28.26], [-9.13, -9.87, 28.26], [-10.01, -9.38, 26.79], [-8.26, -9.37, 26.78], [-9.14, -7.84, 26.78], [-3.14, -1.87, 26.21], [-11.24, -10.1, 25.84], [-13.03, -10.1, 25.84], [-6.14, -1.14, 25.84], [-7.03, -0.6, 24.39], [-5.26, -0.64, 24.39], [-12.11, -9.59, 24.39], [-9.14, -8.87, 23.94], [-8.25, -1.34, 23.44], [-4.04, -1.35, 23.44], [-12.12, -8.14, 23.46], [-7.03, -7.66, 22.05], [-11.24, -7.63, 22.04], [-3.15, -0.83, 22.0], [-6.12, -0.09, 21.56], [-8.25, -8.37, 21.08], [-10.02, -8.37, 21.1], [-9.13, -9.91, 21.07], [-10.01, -9.41, 19.65], [-8.22, -9.36, 19.63], [-9.18, -7.82, 19.65], [-3.32, -2.04, 19.19], [-11.26, -10.24, 18.87], [-12.98, -10.26, 18.88], [-6.13, -1.19, 19.03]], "relaxed_positions_A": [[-11.99, -1.66, 7.09], [-12.0, -9.98, 6.91], [-9.99, -3.86, 7.19], [-9.99, -6.26, 7.34], [-10.0, -8.76, 8.92], [-9.99, -0.71, 9.04], [-12.0, -6.53, 9.07], [-11.99, -4.05, 8.92], [-11.99, -1.76, 10.99], [-12.0, -9.73, 11.0], [-10.0, -4.0, 11.14], [-9.99, -6.47, 11.05], [-10.01, -8.76, 12.93], [-10.01, -0.83, 12.96], [-12.01, -6.57, 12.98], [-11.98, -4.11, 12.88], [-12.01, -1.88, 14.89], [-12.02, -9.57, 15.04], [-9.91, -4.0, 14.85], [-9.96, -6.5, 14.99], [-9.71, -8.85, 17.1], [-10.33, -0.65, 16.91], [-12.06, -6.88, 16.41], [-11.35, -4.55, 16.98], [-7.99, -1.66, 7.09], [-8.0, -9.98, 6.91], [-5.99, -3.86, 7.19], [-5.99, -6.26, 7.34], [-6.0, -8.76, 8.92], [-5.99, -0.71, 9.04], [-8.0, -6.53, 9.07], [-7.99, -4.05, 8.92], [-7.99, -1.76, 10.99], [-8.0, -9.73, 11.0], [-6.0, -4.0, 11.14], [-5.99, -6.47, 11.05], [-6.0, -8.76, 12.88], [-6.01, -0.74, 13.04], [-7.93, -6.51, 12.9], [-7.99, -4.04, 12.91], [-8.05, -1.7, 15.01], [-8.0, -9.77, 14.82], [-6.02, -3.91, 15.09], [-6.0, -6.35, 14.75], [-6.05, -8.72, 16.49], [-5.99, -0.63, 17.02], [-8.02, -6.47, 16.89], [-8.03, -3.97, 16.75], [-3.99, -1.66, 7.09], [-15.99, -9.98, 6.91], [-13.99, -3.86, 7.19], [-13.99, -6.26, 7.34], [-14.0, -8.76, 8.92], [-2.0, -0.71, 9.04], [-4.0, -6.53, 9.07], [-3.99, -4.05, 8.92], [-4.0, -1.76, 10.99], [-15.99, -9.73, 11.0], [-13.99, -4.0, 11.14], [-13.99, -6.47, 11.05], [-14.0, -8.76, 12.92], [-2.01, -0.85, 12.95], [-4.04, -6.5, 12.93], [-3.91, -4.02, 12.94], [-3.97, -1.73, 15.0], [-16.03, -9.72, 14.83], [-14.07, -4.04, 14.95], [-14.06, -6.52, 14.95], [-14.32, -8.79, 17.05], [-1.8, -0.72, 16.92], [-4.1, -6.47, 16.85], [-4.0, -4.0, 16.76], [-9.96, -2.34, 28.94], [-2.33, -2.33, 28.94], [-12.14, -6.18, 28.95], [-3.16, -5.4, 28.55], [-11.26, -3.12, 28.27], [-13.02, -3.12, 28.28], [-12.14, -4.65, 28.28], [-13.02, -4.15, 26.8], [-11.26, -4.14, 26.8], [-12.15, -2.61, 26.79], [-12.14, -7.17, 26.22], [-14.25, -4.88, 25.85], [-4.04, -4.88, 25.85], [-15.15, -6.44, 25.85], [-4.04, -5.9, 24.41], [-14.26, -5.94, 24.41], [-3.13, -4.36, 24.41], [-12.14, -3.65, 23.95], [-5.26, -6.65, 23.5], [-13.04, -6.65, 23.49], [-3.13, -2.94, 23.48], [-10.03, -2.41, 22.04], [-2.26, -2.4, 22.03], [-12.15, -6.1, 22.07], [-3.16, -5.42, 21.62], [-11.25, -3.09, 21.1], [-13.04, -3.09, 21.1], [-12.15, -4.65, 21.14], [-13.03, -4.14, 19.66], [-11.23, -4.15, 19.71], [-12.16, -2.59, 19.63], [-12.12, -6.98, 19.41], [-14.26, -4.99, 18.95], [-3.97, -4.93, 18.77], [-14.99, -6.45, 18.81], [-3.96, -2.34, 28.94], [-8.33, -2.33, 28.94], [-6.15, -6.18, 28.95], [-9.15, -5.4, 28.55], [-5.27, -3.12, 28.27], [-7.02, -3.12, 28.28], [-6.14, -4.65, 28.28], [-7.02, -4.15, 26.8], [-5.27, -4.14, 26.8], [-6.15, -2.61, 26.79], [-6.14, -7.17, 26.22], [-8.25, -4.88, 25.85], [-10.04, -4.88, 25.85], [-9.15, -6.44, 25.85], [-10.04, -5.9, 24.41], [-8.27, -5.94, 24.41], [-9.12, -4.36, 24.41], [-6.15, -3.65, 23.95], [-11.25, -6.63, 23.49], [-7.04, -6.66, 23.5], [-9.14, -2.94, 23.48], [-4.04, -2.43, 22.05], [-8.24, -2.43, 22.05], [-6.15, -6.15, 22.06], [-9.16, -5.4, 21.53], [-5.25, -3.21, 21.15], [-7.04, -3.2, 21.15], [-6.15, -4.74, 21.15], [-7.03, -4.24, 19.68], [-5.26, -4.24, 19.68], [-6.14, -2.7, 19.72], [-6.13, -7.1, 19.42], [-8.3, -4.91, 18.72], [-10.07, -4.93, 18.77], [-9.23, -6.44, 18.76], [-12.96, -7.6, 28.94], [-5.33, -7.59, 28.94], [-9.14, -0.92, 28.95], [-0.16, -0.14, 28.55], [-14.26, -8.38, 28.27], [-16.02, -8.38, 28.28], [-15.14, -9.91, 28.28], [-16.02, -9.41, 26.8], [-14.26, -9.41, 26.8], [-15.15, -7.88, 26.79], [-9.14, -1.9, 26.22], [-17.25, -10.14, 25.85], [-7.04, -10.14, 25.85], [-12.15, -1.17, 25.85], [-1.05, -0.64, 24.41], [-11.27, -0.67, 24.41], [-6.13, -9.63, 24.41], [-15.14, -8.91, 23.95], [-2.26, -1.37, 23.47], [-10.04, -1.38, 23.48], [-6.13, -8.21, 23.49], [-13.03, -7.68, 22.06], [-5.24, -7.7, 22.06], [-9.14, -0.87, 22.03], [-0.15, -0.15, 21.53], [-14.24, -8.42, 21.13], [-16.03, -8.42, 21.11], [-15.14, -9.97, 21.12], [-16.04, -9.44, 19.66], [-14.25, -9.46, 19.68], [-15.09, -7.89, 19.69], [-8.99, -2.01, 19.24], [-17.23, -10.14, 18.64], [-7.03, -10.1, 18.63], [-12.16, -1.11, 18.74], [-6.96, -7.6, 28.94], [-11.33, -7.59, 28.94], [-3.15, -0.92, 28.95], [-6.15, -0.14, 28.55], [-8.27, -8.38, 28.27], [-10.02, -8.38, 28.28], [-9.14, -9.91, 28.28], [-10.02, -9.41, 26.8], [-8.27, -9.41, 26.8], [-9.15, -7.88, 26.79], [-3.15, -1.9, 26.22], [-11.25, -10.14, 25.85], [-13.04, -10.14, 25.85], [-6.15, -1.17, 25.85], [-7.04, -0.64, 24.41], [-5.27, -0.67, 24.41], [-12.12, -9.63, 24.41], [-9.15, -8.91, 23.95], [-8.25, -1.38, 23.48], [-4.05, -1.39, 23.48], [-12.13, -8.19, 23.5], [-7.03, -7.7, 22.06], [-11.24, -7.67, 22.06], [-3.16, -0.87, 22.03], [-6.13, -0.13, 21.6], [-8.23, -8.41, 21.11], [-10.02, -8.39, 21.14], [-9.13, -9.96, 21.12], [-10.02, -9.44, 19.69], [-8.22, -9.42, 19.66], [-9.17, -7.85, 19.7], [-3.29, -2.03, 19.24], [-11.28, -10.22, 18.9], [-12.98, -10.26, 18.91], [-6.14, -1.2, 19.04]], "largest_force_eV_per_A": 0.016}, "run_times": ["structure search with the learned potential PET-MAD and D3 (212 atoms): 474 s on 16 vCPUs (AMD EPYC).", "r²SCAN+rVV10 relaxation of a slab in our DFT code, 3 runs (72 to 212 atoms): 116 to 688 s each on 16 vCPUs (Intel Xeon).", "r²SCAN+rVV10 single point of a slab in our DFT code (212 atoms): 183 s on 60 vCPUs (AMD EPYC).", "r²SCAN+rVV10 single point of a slab in our DFT code, 2 runs (72 to 140 atoms): 151 to 457 s each on 16 vCPUs (Intel Xeon)."]}